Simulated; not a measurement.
{"material": "amorphous SiO₂/largely crystalline HfO₂ with an oxide layer of 75% Ga and 25% Tl", "family": "dipole layers between amorphous silica and largely crystalline hafnia", "design": {"dopant": "Tl", "codopant": "Ga", "share": 75}, "added_cations_1e14_per_cm2": {"Ga": 5.44, "Tl": 1.81}, "method": "Learned potentials made this structure. NEP89 quenched the two films, and PET-MAD relaxed them, and then, with every mass set to 25 u, melted the middle of the stack at 5000 K, held it at 3200 K for 4.5 ps, cooled it to 1400 K in 9 ps and then to 100 K, and relaxed it. r²SCAN at 500 eV (PAW, Γ point, dipole correction) then relaxed it for up to 12 steps, towards 0.12 eV/Å. Atoms tagged 0 stayed where the potentials put them, and those tagged 2 moved as one body. The undoped stacks' and crystalline oxides' values were calculated beforehand in the DFT code, with the same PAW files. A threshold shift is the vacuum step of a blank, which is the same stack with a layer of HfO₂, less this stack's.", "check_against_measurements": "This method missed its check: for six elements, differences between mean shifts were 0.32 V off, where 0.25 was allowed and predicting no change gives 0.44. That supports a large change's direction, and not its size. The other quantities are unchecked. No measured shift was compared for Ga. No measured shift was compared for Tl.", "limits": "There is no silicon channel, gate metal or fixed charge, and the layer was put at the interface by hand. The potentials have no explicit long-range electrostatics. PET-MAD's energies favour large dipoles more than r²SCAN's do, so it probably exaggerates differences between layers. The slab's free faces can set its gap. The melt's height is fixed by an assumed volume for each oxide, which the added thickness mostly repeats.", "note": "This is one small glass. Its step scatters from glass to glass by 0.6 to 1.2 V, depending on the layer, so only the mean of many is a prediction. A state's shares are as the DFT code divides it among the atoms, and another division would give other shares.", "zero_of_the_shifts": "The blank only adds HfO₂ to HfO₂, which should shift nothing, yet its vacuum step lies 0.26 ± 0.05 V from that of the stack with no layer, for an unknown cause. So the zero of these shifts is unsure by about that much, and those from the blank were mostly more negative than the measured ones.", "threshold_shift_of_all_cells_V": {"mean": -0.435, "standard_error": 0.077, "cells": 125, "mean_from_the_stack_with_no_layer": -0.174}, "r2SCAN": {"vacuum_step_hafnia_less_silica_eV": -1.179, "slab_gap_eV": 3.664, "highest_filled_state_shares": {"O": 0.69, "Si": 0.01, "Hf": 0.03, "Ga": 0.02, "Tl": 0.26}, "lowest_empty_state_shares": {"O": 0.5, "Si": 0.0, "Hf": 0.49, "Ga": 0.01, "Tl": 0.0}, "threshold_shift_V": -0.496, "largest_force_left_eV_per_angstrom": 0.071, "dopants": {"Ga": {"effective_coordination_number": 4.24, "oxygen_bond_angstrom": 1.88, "share_of_its_oxygens_on_Si": 0.26, "share_of_its_oxygens_on_Hf": 0.74}, "Tl": {"effective_coordination_number": 4.94, "oxygen_bond_angstrom": 2.696, "share_of_its_oxygens_on_Si": 0.8, "share_of_its_oxygens_on_Hf": 0.2}}, "Si_O_Si_bridges": 43, "oxygens_on_one_Si": 10, "O_O_bonds": 0}, "structure_from_the_learned_potentials": {"cell_angstrom": [10.5, 10.5, 29.0], "elements": "O O O Si O O O Si Si Si O O O O Si O O O O O O O O O O Si Si O O O Si Si O Si O O Si O O O Si Si Si O Si O O Si O O O O O O O O Si O Si O O Si Si O Si O Si Si O Si O O O Hf O O Hf O O Hf O O O Hf O O Hf Hf Hf O O Hf Hf O O O Hf Hf O O O O O O O Hf O Hf Hf Hf O O O O O O O Hf O O Hf O O Hf O Hf O O O Hf Hf O Hf O O O O O O O O Hf Hf O Ga O O O Tl Ga Ga O O O O Ga O O Ga O Tl Ga", "tags": "100111011010110110000010100110101110001000001010011100100010110000110111221221111112122221112211212222122111121212221111221121111111212112222121111111111111111111", "positions_angstrom": [[7.978, 7.13, 14.769], [8.244, 7.063, 5.314], [1.873, 1.411, 7.133], [0.766, 5.198, 13.73], [0.086, 6.709, 13.858], [2.43, 6.377, 10.318], [1.326, 9.439, 7.402], [6.539, 6.179, 10.777], [9.874, 2.599, 9.809], [7.905, 9.722, 8.609], [7.228, 2.395, 12.266], [9.821, 8.393, 6.592], [6.662, 7.601, 11.568], [1.086, 4.912, 12.163], [4.308, 3.884, 6.522], [2.31, 2.79, 12.794], [5.579, 3.249, 10.358], [9.495, 9.501, 8.939], [7.973, 9.884, 5.398], [5.726, 4.216, 5.799], [7.394, 2.097, 5.666], [3.8, 10.243, 7.627], [9.384, 1.266, 13.402], [7.485, 3.846, 7.715], [7.467, 5.999, 9.456], [7.238, 3.66, 6.103], [0.405, 1.994, 6.882], [0.752, 2.767, 10.607], [6.87, 4.99, 11.834], [1.698, 5.361, 7.869], [3.742, 6.632, 11.264], [2.68, 9.256, 8.25], [3.041, 3.895, 10.507], [2.646, 9.379, 11.455], [9.005, 1.504, 10.67], [7.784, 0.582, 7.728], [1.443, 4.853, 6.338], [3.001, 4.612, 5.828], [6.612, 7.404, 17.774], [8.394, 4.509, 5.324], [8.338, 4.94, 8.573], [3.43, 1.327, 7.523], [1.965, 6.646, 8.808], [0.536, 7.417, 8.865], [7.701, 8.846, 11.576], [4.382, 4.26, 8.126], [9.174, 4.064, 9.657], [0.031, 8.687, 7.995], [7.431, 8.528, 7.571], [2.435, 9.688, 9.83], [3.877, 8.263, 11.454], [3.842, 5.969, 12.714], [0.649, 3.451, 6.246], [0.347, 5.81, 5.535], [7.323, 9.413, 10.056], [4.195, 2.248, 6.435], [9.213, 5.822, 5.85], [9.158, 5.789, 7.477], [6.15, 3.532, 11.896], [9.852, 1.128, 6.002], [1.396, 8.669, 12.165], [1.795, 3.588, 11.519], [8.248, 0.815, 6.175], [3.086, 7.684, 8.189], [8.273, 8.459, 6.155], [10.147, 2.132, 8.278], [9.235, 7.693, 13.924], [4.2, 3.414, 9.51], [3.798, 1.894, 8.995], [8.362, 1.26, 12.176], [8.932, 8.128, 12.362], [4.988, 6.118, 10.33], [9.106, 1.077, 21.41], [5.183, 9.913, 22.111], [2.499, 0.356, 17.559], [3.909, 2.771, 23.309], [5.382, 6.234, 21.798], [6.456, 4.532, 17.676], [9.379, 7.932, 20.909], [3.04, 5.16, 19.349], [1.503, 10.44, 14.356], [2.993, 8.271, 18.425], [10.223, 4.127, 14.286], [2.802, 7.796, 23.055], [1.277, 1.992, 15.603], [1.014, 4.447, 21.616], [5.276, 2.701, 21.768], [7.736, 1.034, 22.947], [0.345, 6.443, 21.598], [0.608, 4.113, 17.314], [5.336, 9.802, 17.766], [7.032, 6.048, 16.272], [2.562, 4.45, 22.918], [3.363, 9.751, 23.504], [1.057, 7.063, 16.935], [7.033, 7.099, 20.715], [10.444, 2.645, 21.875], [10.258, 0.627, 15.092], [5.982, 8.182, 22.6], [6.831, 6.021, 23.296], [3.768, 4.354, 21.273], [6.297, 4.419, 21.391], [8.615, 5.678, 19.147], [8.696, 9.555, 22.909], [1.108, 8.391, 22.146], [1.575, 2.203, 17.641], [0.231, 1.896, 19.03], [6.274, 0.801, 19.05], [7.368, 3.959, 19.447], [7.957, 7.655, 22.47], [3.738, 3.131, 15.293], [9.105, 2.704, 23.428], [8.069, 10.1, 18.897], [1.431, 2.78, 23.481], [1.533, 6.205, 23.359], [1.086, 0.788, 21.94], [5.259, 1.819, 17.402], [1.15, 9.017, 17.904], [10.355, 10.374, 17.026], [5.402, 5.208, 15.369], [10.194, 9.884, 21.347], [3.836, 7.824, 21.397], [0.557, 9.633, 19.62], [4.682, 3.738, 16.927], [6.12, 0.091, 23.686], [8.08, 7.988, 19.142], [8.847, 5.208, 16.522], [5.675, 2.719, 19.743], [7.898, 2.154, 18.777], [4.819, 8.136, 18.94], [10.264, 5.863, 17.994], [3.11, 3.328, 18.424], [7.868, 4.347, 22.794], [5.681, 9.5, 20.134], [6.399, 0.972, 21.382], [1.191, 6.044, 19.636], [2.168, 5.244, 14.63], [6.63, 2.786, 23.277], [9.261, 6.08, 22.806], [3.786, 0.974, 21.433], [3.987, 6.062, 23.317], [2.84, 1.412, 14.116], [2.662, 1.17, 23.079], [8.809, 3.801, 21.082], [9.822, 3.677, 15.97], [9.199, 1.998, 16.347], [3.187, 0.162, 12.3], [4.27, 0.341, 15.008], [5.18, 0.486, 10.788], [1.36, 8.612, 13.984], [4.062, 4.607, 13.987], [4.993, 3.395, 12.968], [4.728, 6.157, 19.667], [9.718, 7.868, 18.131], [2.739, 8.006, 15.054], [4.213, 0.357, 16.802], [9.99, 8.983, 14.6], [7.561, 10.3, 12.31], [2.509, 6.463, 16.03], [3.511, 5.553, 17.334], [4.997, 8.567, 14.155], [9.292, 1.03, 18.161]]}, "structure_after_r2SCAN": {"cell_angstrom": [10.5, 10.5, 29.0], "elements": "O O O Si O O O Si Si Si O O O O Si O O O O O O O O O O Si Si O O O Si Si O Si O O Si O O O Si Si Si O Si O O Si O O O O O O O O Si O Si O O Si Si O Si O Si Si O Si O O O Hf O O Hf O O Hf O O O Hf O O Hf Hf Hf O O Hf Hf O O O Hf Hf O O O O O O O Hf O Hf Hf Hf O O O O O O O Hf O O Hf O O Hf O Hf O O O Hf Hf O Hf O O O O O O O O Hf Hf O Ga O O O Tl Ga Ga O O O O Ga O O Ga O Tl Ga", "tags": "100111011010110110000010100110101110001000001010011100100010110000110111221221111112122221112211212222122111121212221111221121111111212112222121111111111111111111", "positions_angstrom": [[7.787, 7.106, 14.522], [8.244, 7.063, 5.314], [1.873, 1.411, 7.133], [0.577, 5.184, 13.523], [-0.068, 6.704, 13.684], [2.392, 6.4, 10.319], [1.326, 9.439, 7.402], [6.483, 6.203, 10.747], [9.827, 2.581, 9.788], [7.905, 9.722, 8.609], [7.2, 2.441, 12.223], [9.821, 8.393, 6.592], [6.56, 7.637, 11.53], [0.928, 4.93, 11.958], [4.308, 3.884, 6.522], [2.315, 2.962, 12.744], [5.542, 3.287, 10.336], [9.495, 9.501, 8.939], [7.973, 9.884, 5.398], [5.726, 4.216, 5.799], [7.394, 2.097, 5.666], [3.8, 10.243, 7.627], [9.373, 1.272, 13.208], [7.485, 3.846, 7.715], [7.444, 5.99, 9.454], [7.238, 3.66, 6.103], [0.405, 1.994, 6.882], [0.691, 2.657, 10.629], [6.79, 5.031, 11.828], [1.698, 5.361, 7.869], [3.698, 6.679, 11.241], [2.68, 9.256, 8.25], [2.945, 3.908, 10.393], [2.512, 9.402, 11.402], [8.878, 1.485, 10.547], [7.784, 0.582, 7.728], [1.443, 4.853, 6.338], [3.001, 4.612, 5.828], [6.348, 7.368, 17.464], [8.394, 4.509, 5.324], [8.338, 4.94, 8.573], [3.43, 1.327, 7.523], [1.965, 6.646, 8.808], [0.536, 7.417, 8.865], [7.599, 8.877, 11.514], [4.382, 4.26, 8.126], [9.183, 4.072, 9.655], [0.031, 8.687, 7.995], [7.431, 8.528, 7.571], [2.391, 9.713, 9.792], [3.775, 8.314, 11.486], [3.763, 5.952, 12.646], [0.649, 3.451, 6.246], [0.347, 5.81, 5.535], [7.239, 9.452, 10.013], [4.195, 2.248, 6.435], [9.213, 5.822, 5.85], [9.158, 5.789, 7.477], [6.101, 3.56, 11.874], [9.852, 1.128, 6.002], [1.237, 8.688, 12.038], [1.715, 3.613, 11.418], [8.248, 0.815, 6.175], [3.086, 7.684, 8.189], [8.273, 8.459, 6.155], [10.147, 2.132, 8.278], [9.082, 7.672, 13.759], [4.169, 3.418, 9.49], [3.798, 1.894, 8.995], [8.279, 1.269, 12.064], [8.866, 8.149, 12.195], [4.935, 6.178, 10.286], [8.773, 1.117, 21.094], [4.849, 9.954, 21.795], [2.265, 0.36, 17.311], [3.575, 2.811, 22.992], [5.048, 6.274, 21.482], [6.245, 4.514, 17.397], [9.054, 7.964, 20.604], [2.732, 5.194, 19.068], [1.341, 10.39, 14.305], [2.766, 8.242, 18.071], [10.004, 4.115, 14.012], [2.469, 7.837, 22.739], [1.021, 2.01, 15.402], [0.681, 4.487, 21.299], [4.942, 2.741, 21.452], [7.402, 1.074, 22.63], [0.011, 6.483, 21.282], [0.355, 4.09, 17.082], [5.149, 9.755, 17.431], [6.778, 6.009, 15.991], [2.228, 4.49, 22.602], [3.03, 9.792, 23.187], [0.808, 7.041, 16.627], [6.692, 7.163, 20.385], [10.11, 2.685, 21.559], [10.062, 0.585, 14.94], [5.648, 8.222, 22.284], [6.497, 6.062, 22.979], [3.435, 4.394, 20.956], [5.963, 4.46, 21.075], [8.353, 5.723, 18.857], [8.363, 9.595, 22.592], [0.774, 8.432, 21.829], [1.319, 2.197, 17.452], [-0.039, 1.931, 18.854], [6.008, 0.802, 18.775], [7.083, 3.975, 19.171], [7.624, 7.696, 22.154], [3.507, 3.066, 15.166], [8.771, 2.744, 23.112], [7.823, 10.096, 18.669], [1.098, 2.82, 23.164], [1.199, 6.246, 23.043], [0.753, 0.828, 21.624], [5.006, 1.779, 17.165], [0.902, 8.988, 17.656], [10.133, 10.415, 16.88], [5.144, 5.179, 15.17], [9.86, 9.924, 21.03], [3.502, 7.864, 21.08], [0.329, 9.591, 19.368], [4.446, 3.716, 16.762], [5.786, 0.131, 23.37], [7.822, 7.964, 18.822], [8.607, 5.161, 16.234], [5.389, 2.761, 19.422], [7.623, 2.162, 18.522], [4.579, 8.134, 18.623], [9.998, 5.868, 17.677], [2.833, 3.325, 18.215], [7.535, 4.388, 22.477], [5.323, 9.558, 19.823], [6.066, 1.013, 21.065], [0.892, 6.096, 19.338], [1.955, 5.206, 14.439], [6.296, 2.827, 22.96], [8.927, 6.12, 22.49], [3.452, 1.015, 21.116], [3.654, 6.102, 23.001], [2.628, 1.403, 13.988], [2.328, 1.21, 22.763], [8.494, 3.848, 20.776], [9.61, 3.639, 15.695], [8.95, 1.981, 16.106], [2.949, 0.247, 12.193], [4.092, 0.342, 14.771], [5.074, 0.537, 10.893], [1.187, 8.591, 13.848], [3.814, 4.496, 13.815], [4.937, 3.355, 12.914], [4.437, 6.163, 19.373], [9.463, 7.875, 17.808], [2.603, 7.975, 14.838], [3.972, 0.327, 16.564], [9.806, 8.952, 14.48], [7.466, 10.322, 12.268], [2.312, 6.451, 15.8], [3.261, 5.526, 17.096], [4.894, 8.534, 14.12], [9.031, 1.062, 17.951]]}, "run_times": ["melt and quench of 2 cells with the learned potential PET-MAD, 64 runs (162 atoms): 3,101 to 7,456 s each on 4 vCPUs (AMD EPYC, Intel Xeon).", "r²SCAN relaxation, 126 runs (162 atoms): 112 to 1,014 s each on 16 vCPUs (AMD EPYC, Intel Xeon).", "HSE06 single point, 4 runs (162 atoms): 435 to 557 s each on 16 vCPUs (AMD EPYC)."]}